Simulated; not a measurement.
{"material": "amorphous Al₃₃Si₃₁Hf₂₄Mg₁₂ oxide", "nominal_atomic_percent": {"Al": 12.15, "Hf": 8.84, "Mg": 4.42, "O": 63.17, "Si": 11.42}, "how_its_cells_were_made": "The learned potential PET-MAD-S 1.6 cooled 6 melts of about 99 atoms (starting temperature 4100 to 4400 K) at 91 to 96 K/ps, with its pressure corrected to DFT's, to 45% of their starting temperature, and then to 300 K in a few ps. VASP, in r²SCAN+rVV10 without spin, then relaxed each glass's atoms and volume at 0 K. Springs kept the hot anions from pairing. So fast a quench leaves more disorder than a real glass has, and the composition may really crystallise or unmix.", "cell": "Number 4 of 6. One cell's values scatter about the glass's.", "atoms_in_the_cell": {"Al": 12, "Hf": 8, "Mg": 5, "O": 61, "Si": 11}, "structure": {"method": "A learned potential's quench, last relaxed in r²SCAN+rVV10 by our DFT code.", "cubic_cell_side_angstrom": 10.511, "positions_angstrom": {"Al": [[0.44, 8.94, 6.5], [6.44, 6.76, 6.24], [9.2, 4.46, 3.16], [5.29, 8.58, 4.46], [5.18, 7.79, 1.58], [0.49, 0.61, 1.74], [0.22, 1.47, 6.05], [1.94, 10.25, 4.34], [6.28, 0.23, 2.67], [3.79, 4.71, 0.5], [6.61, 5.01, 0.85], [5.29, 6.93, 9.27]], "Hf": [[3.82, 9.09, 7.33], [1.9, 6.69, 8.7], [0.73, 3.21, 8.54], [8.54, 7.01, 8.68], [8.33, 1.88, 0.21], [4.17, 1.56, 8.54], [9.69, 5.02, 0.27], [6.55, 9.92, 9.84]], "Mg": [[3.21, 1.21, 2.08], [1.57, 7.21, 1.18], [4.04, 4.73, 3.62], [7.55, 7.05, 3.15], [9.24, 9.78, 3.88]], "O": [[8.29, 8.47, 10.15], [4.87, 2.71, 5.0], [9.02, 3.11, 4.14], [0.55, 10.44, 3.37], [5.67, 9.05, 2.7], [9.36, 3.28, 9.6], [3.09, 8.92, 4.28], [9.74, 9.25, 7.76], [2.3, 2.2, 8.52], [1.82, 4.85, 7.64], [7.23, 2.49, 5.88], [7.21, 0.26, 1.07], [0.15, 4.52, 2.19], [4.33, 6.78, 3.81], [0.55, 0.25, 9.51], [10.25, 9.65, 1.02], [0.36, 5.7, 5.74], [1.05, 3.84, 0.02], [5.2, 5.47, 10.18], [3.83, 0.67, 6.55], [1.55, 2.16, 2.08], [5.19, 4.07, 1.76], [10.33, 6.06, 8.96], [5.11, 1.5, 2.08], [9.66, 1.75, 1.51], [8.93, 5.97, 4.04], [3.94, 2.96, 10.45], [1.52, 8.3, 9.97], [10.02, 6.98, 0.95], [5.43, 1.15, 10.11], [3.83, 7.36, 8.45], [5.26, 2.92, 7.59], [8.34, 0.48, 9.2], [5.51, 8.29, 10.42], [2.73, 4.59, 5.03], [10.14, 1.52, 7.7], [3.05, 1.08, 4.07], [6.86, 7.72, 4.79], [6.77, 3.14, 0.27], [2.56, 5.89, 10.36], [6.56, 7.07, 8.05], [1.51, 7.04, 3.15], [7.9, 5.67, 9.97], [6.04, 4.99, 5.95], [5.4, 0.01, 4.57], [2.15, 10.51, 0.99], [7.63, 0.86, 3.59], [1.83, 8.15, 7.15], [2.77, 4.47, 2.0], [8.51, 6.56, 6.61], [5.47, 10.0, 8.17], [8.5, 8.55, 2.48], [10.03, 8.19, 5.21], [0.78, 3.12, 6.21], [3.06, 10.19, 9.01], [1.18, 10.47, 5.94], [6.33, 6.51, 1.8], [8.22, 4.64, 1.72], [3.43, 7.87, 1.73], [4.92, 8.0, 6.14], [9.28, 0.83, 5.34]], "Si": [[2.98, 7.56, 3.32], [1.42, 3.67, 1.62], [8.19, 1.88, 4.72], [9.79, 0.16, 8.54], [5.88, 3.39, 6.17], [5.32, 2.54, 0.79], [9.59, 6.6, 5.37], [1.84, 9.88, 10.03], [9.25, 8.44, 1.05], [1.53, 4.59, 6.0], [4.35, 1.14, 5.08]]}}, "density": {"method": "The volume that VASP's r²SCAN+rVV10 gave after the learned potential's quench.", "known_error": "It was 4% from the measured density (root mean square) in 45 oxide glasses and dense films.", "g_per_cm3": 4.52}, "thermal_conductivity": {"method": "Calculated by the harmonic theory of Allen and Feldman, in r²SCAN+rVV10 without spin, by our plane-wave PAW DFT code. That relaxed the cell's atoms again at its volume, to 0.003 eV/Å, and found its force constants by perturbation theory, at 500 eV and Γ. They were interpolated to 4×4×4 wavevectors, with the long-ranged forces of the Born charges. A mode's diffusivity sums its couplings to the others by the heat flux, and we gave that sum's delta function a Gaussian's standard deviation of 1.4 meV, which is four spacings of the lower half of the modes. The modes have Bose–Einstein statistics, and the structure is frozen at every temperature. Anharmonicity, the long free paths of sound waves, any electrons' heat and a film's interfaces are left out.", "known_error": "It usually reads low, and it failed its check on films. For about 55 bulk oxide glasses at room temperature, it gave a median 0.8 of the measured value, and 0.65 to 1.1 for eight in ten. About a quarter of those were measured as diffusivities, which we multiplied by our own heat capacities. For 19 oxide and nitride films the median was 0.8 too, but that range was 0.5 to 1.6, and it predicted the changes between one laboratory's films no better than assuming none. In–Zn and In–Ga–Zn oxides read 0.45 to 0.75, and no oxide of Hf or Zr could be checked. Other temperatures are nearly unchecked, and the cold values can be much lower still, as Si₃N₄'s was at 100 K.", "at_300_k_w_per_m_k": 0.918, "along_x_y_and_z_at_300_k_w_per_m_k": [0.928, 0.962, 0.864], "by_temperature_w_per_m_k": {"100 K": 0.396, "150 K": 0.59, "200 K": 0.735, "250 K": 0.84, "300 K": 0.918, "400 K": 1.02, "500 K": 1.08, "600 K": 1.11}}, "dielectric_response": {"method": "Perturbation theory in r²SCAN+rVV10 by our DFT code, on a shifted 2×2×2 mesh, with the ions' part from the harmonic modes at Γ. One soft mode can dominate that part in a cell.", "known_error": "These weren't themselves checked against measurements. In 356 oxide cells both constants were a median 2% above those of a method in VASP, whose static constant erred by about 25% against measured oxides. That one was 1.6 to 1.8 times too high for five of nine films with much La or Zr, and only 0.4 to 0.6 of the four highest measured constants, those of Nb₂O₅, SrTa₂O₆, LaLuO₃ and a bismuth borate.", "electronic_dielectric_constant": 3.0, "static_dielectric_constant": 9.73, "mean_born_charges_e": {"Al": 2.88, "Hf": 4.55, "Mg": 2.14, "O": -1.93, "Si": 3.27}}, "run_times": ["r²SCAN+rVV10 relaxation, perturbation theory with a field and Allen–Feldman sums in our DFT code (97 atoms): 399 s on 16 vCPUs (AMD EPYC)."]}